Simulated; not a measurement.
{"series": "infrared bands: dissociative adsorption, as the reaction changes (crystal: Si; face: (111)-2×2 with adatoms; cover of the other sites: none; at an adatom and the nearest rest atom (bare Si and bare Si))", "what_changes": "the reaction", "about": "These values are gathered from the members' own records, and the series may have further members that aren't given here. A pair of members is compared in the methods that have both. The methods disagree on it if two put it in opposite orders, each by more than any stated margin, and it's otherwise too close to tell if one is within that margin. Signs are counted likewise. A percentage is null where the mean size is within the margin. Agreement between methods doesn't show that they're right.", "quantities": [{"quantity": "the harmonic wavenumber of the mean M–H stretch of MH₂, after the step, in cm⁻¹", "methods_and_checks": ["Plane-wave PAW DFT on slabs in VASP 6.6.1, with each method's force constants at its own minimum, for the atoms around the named group alone. In the quantity's name, M stands for an added group's central atom, A for one of the face's own atoms other than C, N, O or a chalcogen, and Hal for a halogen. A mean is over r²SCAN+rVV10's modes of that motion, by our code's assignment, whatever their phase or intensity, so neither it nor a highest mode need be where a member's band peaks. The other methods' modes are matched to those. Anharmonicity, which these values lack, lowers a stretch of H by about 4%, or more if it's hydrogen-bonded. Against 31 measured bands of groups on semiconductors, r²SCAN+rVV10's wavenumbers (with anharmonicity for stretches of H, and otherwise harmonic) are a median 0.6% off, or 12 cm⁻¹, with 12 too high. 30 are within 6%, and the worst is 7% off. Of 23 differences of 20 cm⁻¹ or more between like bands, 23 have the right sign, and their median error is 30%. That passed our marks, which were a median of 2.5%, nine in ten within 6%, four signs in five, and differences to 50%."], "members": [{"member": "AsH₃(g) → AsH₂* + H*", "note": "Here it's the mean As–H stretch of AsH₂ on Si.", "r²SCAN+rVV10": 2170.0, "rev-vdW-DF2": 2080.0, "PBEsol": 2107.0}, {"member": "BH₃(g) → BH₂* + H*", "note": "Here it's the mean B–H stretch of BH₂ on Si. Its own record lists a doubt.", "r²SCAN+rVV10": 2601.0, "rev-vdW-DF2": 2540.0}, {"member": "PH₃(g) → PH₂* + H*", "note": "Here it's the mean P–H stretch of PH₂ on Si.", "r²SCAN+rVV10": 2355.0, "rev-vdW-DF2": 2263.0, "PBEsol": 2279.0}, {"member": "SiH₂Cl₂(g) → SiH₂Cl* + Cl*", "note": "Here it's the mean Si–H stretch of SiH₂ on Cl and Si.", "r²SCAN+rVV10": 2208.0, "rev-vdW-DF2": 2134.0, "PBEsol": 2139.0}, {"member": "SiH₃CH₃(g) → SiH₂CH₃* + H*", "note": "Here it's the mean Si–H stretch of SiH₂ on C and Si.", "r²SCAN+rVV10": 2176.0, "rev-vdW-DF2": 2105.0, "PBEsol": 2113.0}, {"member": "Si₂H₆(g) → Si₂H₅* + H*", "note": "Here it's the mean Si–H stretch of SiH₂ on two Si.", "r²SCAN+rVV10": 2172.0, "rev-vdW-DF2": 2099.0, "PBEsol": 2109.0}], "agreement": {"margin": 10.0, "all methods": {"on_each_member's_sign": {"agree": 6, "disagree": 0}, "on_each_pair's_order": {"agree": 12, "disagree": 0, "too_close_to_tell": 3}}, "rev-vdW-DF2 against r²SCAN+rVV10": {"on_each_member's_sign": {"agree": 6, "disagree": 0}, "on_each_pair's_order": {"agree": 12, "disagree": 0, "too_close_to_tell": 3}, "mean_difference": -76.8, "mean_absolute_difference_as_percent_of_the_mean_size": 3.4, "mean_absolute_difference_in_changes_between_members_as_percent_of_their_mean_size": 7.8}, "PBEsol against r²SCAN+rVV10": {"on_each_member's_sign": {"agree": 5, "disagree": 0}, "on_each_pair's_order": {"agree": 7, "disagree": 0, "too_close_to_tell": 3}, "mean_difference": -66.8, "mean_absolute_difference_as_percent_of_the_mean_size": 3.0, "mean_absolute_difference_in_changes_between_members_as_percent_of_their_mean_size": 7.9}}}, {"quantity": "the harmonic wavenumber of the mean A–H stretch of AH, after the step, in cm⁻¹", "methods_and_checks": ["Plane-wave PAW DFT on slabs in VASP 6.6.1, with each method's force constants at its own minimum, for the atoms around the named group alone. In the quantity's name, M stands for an added group's central atom, A for one of the face's own atoms other than C, N, O or a chalcogen, and Hal for a halogen. A mean is over r²SCAN+rVV10's modes of that motion, by our code's assignment, whatever their phase or intensity, so neither it nor a highest mode need be where a member's band peaks. The other methods' modes are matched to those. Anharmonicity, which these values lack, lowers a stretch of H by about 4%, or more if it's hydrogen-bonded. Against 31 measured bands of groups on semiconductors, r²SCAN+rVV10's wavenumbers (with anharmonicity for stretches of H, and otherwise harmonic) are a median 0.6% off, or 12 cm⁻¹, with 12 too high. 30 are within 6%, and the worst is 7% off. Of 23 differences of 20 cm⁻¹ or more between like bands, 23 have the right sign, and their median error is 30%. That passed our marks, which were a median of 2.5%, nine in ten within 6%, four signs in five, and differences to 50%."], "members": [{"member": "AsH₃(g) → AsH₂* + H*", "note": "Here it's the mean Si–H stretch of SiH on three Si.", "r²SCAN+rVV10": 2151.0, "rev-vdW-DF2": 2073.0, "PBEsol": 2091.0}, {"member": "BH₃(g) → BH₂* + H*", "note": "Here it's the mean Si–H stretch of SiH on four Si. Its own record lists a doubt.", "r²SCAN+rVV10": 2120.0, "rev-vdW-DF2": 2042.0}, {"member": "GeH₄(g) → GeH₃* + H*", "note": "Here it's the mean Si–H stretch of SiH on three Si.", "r²SCAN+rVV10": 2152.0, "rev-vdW-DF2": 2072.0, "PBEsol": 2088.0}, {"member": "PH₃(g) → PH₂* + H*", "note": "Here it's the mean Si–H stretch of SiH on four Si.", "r²SCAN+rVV10": 2127.0, "rev-vdW-DF2": 2049.0, "PBEsol": 2061.0}, {"member": "SiH₂Cl₂(g) → SiHCl₂* + H*", "note": "Here it's the mean Si–H stretch of SiH on three Si.", "r²SCAN+rVV10": 2158.0, "rev-vdW-DF2": 2081.0, "PBEsol": 2099.0}, {"member": "SiH₃CH₃(g) → SiH₂CH₃* + H*", "note": "Here it's the mean Si–H stretch of SiH on four Si.", "r²SCAN+rVV10": 2108.0, "rev-vdW-DF2": 2031.0, "PBEsol": 2040.0}, {"member": "SiH₄(g) → SiH₃* + H*", "note": "Here it's the mean Si–H stretch of SiH on four Si.", "r²SCAN+rVV10": 2119.0, "rev-vdW-DF2": 2042.0, "PBEsol": 2048.0}, {"member": "Si₂H₆(g) → Si₂H₅* + H*", "note": "Here it's the mean Si–H stretch of SiH on four Si.", "r²SCAN+rVV10": 2119.0, "rev-vdW-DF2": 2041.0, "PBEsol": 2054.0}, {"member": "SnH₄(g) → SnH₃* + H*", "note": "Here it's the mean Si–H stretch of SiH on four Si.", "r²SCAN+rVV10": 2119.0, "rev-vdW-DF2": 2042.0, "PBEsol": 2050.0}], "agreement": {"margin": 10.0, "all methods": {"on_each_member's_sign": {"agree": 9, "disagree": 0}, "on_each_pair's_order": {"agree": 20, "disagree": 0, "too_close_to_tell": 16}}, "rev-vdW-DF2 against r²SCAN+rVV10": {"on_each_member's_sign": {"agree": 9, "disagree": 0}, "on_each_pair's_order": {"agree": 22, "disagree": 0, "too_close_to_tell": 14}, "mean_difference": -77.8, "mean_absolute_difference_as_percent_of_the_mean_size": 3.7, "mean_absolute_difference_in_changes_between_members_as_percent_of_their_mean_size": 4.9}, "PBEsol against r²SCAN+rVV10": {"on_each_member's_sign": {"agree": 8, "disagree": 0}, "on_each_pair's_order": {"agree": 17, "disagree": 0, "too_close_to_tell": 11}, "mean_difference": -65.2, "mean_absolute_difference_as_percent_of_the_mean_size": 3.1, "mean_absolute_difference_in_changes_between_members_as_percent_of_their_mean_size": 22.9}}}, {"quantity": "the harmonic wavenumber of the mean scissor of MH₂, after the step, in cm⁻¹", "methods_and_checks": ["Plane-wave PAW DFT on slabs in VASP 6.6.1, with each method's force constants at its own minimum, for the atoms around the named group alone. In the quantity's name, M stands for an added group's central atom, A for one of the face's own atoms other than C, N, O or a chalcogen, and Hal for a halogen. A mean is over r²SCAN+rVV10's modes of that motion, by our code's assignment, whatever their phase or intensity, so neither it nor a highest mode need be where a member's band peaks. The other methods' modes are matched to those. Anharmonicity, which these values lack, lowers a stretch of H by about 4%, or more if it's hydrogen-bonded. Against 31 measured bands of groups on semiconductors, r²SCAN+rVV10's wavenumbers (with anharmonicity for stretches of H, and otherwise harmonic) are a median 0.6% off, or 12 cm⁻¹, with 12 too high. 30 are within 6%, and the worst is 7% off. Of 23 differences of 20 cm⁻¹ or more between like bands, 23 have the right sign, and their median error is 30%. That passed our marks, which were a median of 2.5%, nine in ten within 6%, four signs in five, and differences to 50%."], "members": [{"member": "AsH₃(g) → AsH₂* + H*", "note": "Here it's the mean scissor of AsH₂ on Si.", "r²SCAN+rVV10": 973.0, "rev-vdW-DF2": 942.0, "PBEsol": 929.0}, {"member": "BH₃(g) → BH₂* + H*", "note": "Here it's the mean scissor of BH₂ on Si. Its own record lists a doubt.", "r²SCAN+rVV10": 1126.0, "rev-vdW-DF2": 1096.0}, {"member": "PH₃(g) → PH₂* + H*", "note": "Here it's the mean scissor of PH₂ on Si.", "r²SCAN+rVV10": 1069.0, "rev-vdW-DF2": 1039.0, "PBEsol": 1015.0}, {"member": "SiH₂Cl₂(g) → SiH₂Cl* + Cl*", "note": "Here it's the mean scissor of SiH₂ on Cl and Si.", "r²SCAN+rVV10": 921.0, "rev-vdW-DF2": 888.0, "PBEsol": 869.0}, {"member": "SiH₃CH₃(g) → SiH₂CH₃* + H*", "note": "Here it's the mean scissor of SiH₂ on C and Si.", "r²SCAN+rVV10": 931.0, "rev-vdW-DF2": 899.0, "PBEsol": 881.0}, {"member": "Si₂H₆(g) → Si₂H₅* + H*", "note": "Here it's the mean scissor of SiH₂ on two Si.", "r²SCAN+rVV10": 909.0, "rev-vdW-DF2": 879.0, "PBEsol": 854.0}], "agreement": {"margin": 10.0, "all methods": {"on_each_member's_sign": {"agree": 6, "disagree": 0}, "on_each_pair's_order": {"agree": 13, "disagree": 0, "too_close_to_tell": 2}}, "rev-vdW-DF2 against r²SCAN+rVV10": {"on_each_member's_sign": {"agree": 6, "disagree": 0}, "on_each_pair's_order": {"agree": 13, "disagree": 0, "too_close_to_tell": 2}, "mean_difference": -31.0, "mean_absolute_difference_as_percent_of_the_mean_size": 3.1, "mean_absolute_difference_in_changes_between_members_as_percent_of_their_mean_size": 1.4}, "PBEsol against r²SCAN+rVV10": {"on_each_member's_sign": {"agree": 5, "disagree": 0}, "on_each_pair's_order": {"agree": 9, "disagree": 0, "too_close_to_tell": 1}, "mean_difference": -51.0, "mean_absolute_difference_as_percent_of_the_mean_size": 5.3, "mean_absolute_difference_in_changes_between_members_as_percent_of_their_mean_size": 7.0}}}, {"quantity": "the harmonic wavenumber of the highest heavy-atom stretch of MH₂, after the step, in cm⁻¹", "methods_and_checks": ["Plane-wave PAW DFT on slabs in VASP 6.6.1, with each method's force constants at its own minimum, for the atoms around the named group alone. In the quantity's name, M stands for an added group's central atom, A for one of the face's own atoms other than C, N, O or a chalcogen, and Hal for a halogen. A mean is over r²SCAN+rVV10's modes of that motion, by our code's assignment, whatever their phase or intensity, so neither it nor a highest mode need be where a member's band peaks. The other methods' modes are matched to those. Anharmonicity, which these values lack, lowers a stretch of H by about 4%, or more if it's hydrogen-bonded. Against 31 measured bands of groups on semiconductors, r²SCAN+rVV10's wavenumbers (with anharmonicity for stretches of H, and otherwise harmonic) are a median 0.6% off, or 12 cm⁻¹, with 12 too high. 30 are within 6%, and the worst is 7% off. Of 23 differences of 20 cm⁻¹ or more between like bands, 23 have the right sign, and their median error is 30%. That passed our marks, which were a median of 2.5%, nine in ten within 6%, four signs in five, and differences to 50%."], "members": [{"member": "BH₃(g) → BH₂* + H*", "note": "Here it's the highest heavy-atom stretch of BH₂ on Si. Its own record lists a doubt.", "r²SCAN+rVV10": 655.0, "rev-vdW-DF2": 641.0}, {"member": "PH₃(g) → PH₂* + H*", "note": "Here it's the highest heavy-atom stretch of PH₂ on Si.", "r²SCAN+rVV10": 461.0, "rev-vdW-DF2": 442.0, "PBEsol": 453.0}], "agreement": {"margin": 10.0, "all methods": {"on_each_member's_sign": {"agree": 2, "disagree": 0}, "on_each_pair's_order": {"agree": 1, "disagree": 0}}, "rev-vdW-DF2 against r²SCAN+rVV10": {"on_each_member's_sign": {"agree": 2, "disagree": 0}, "on_each_pair's_order": {"agree": 1, "disagree": 0}, "mean_difference": -16.5, "mean_absolute_difference_as_percent_of_the_mean_size": 3.0, "mean_absolute_difference_in_changes_between_members_as_percent_of_their_mean_size": 2.6}}}, {"quantity": "the harmonic wavenumber of the mean M–H stretch of MH₃, after the step, in cm⁻¹", "methods_and_checks": ["Plane-wave PAW DFT on slabs in VASP 6.6.1, with each method's force constants at its own minimum, for the atoms around the named group alone. In the quantity's name, M stands for an added group's central atom, A for one of the face's own atoms other than C, N, O or a chalcogen, and Hal for a halogen. A mean is over r²SCAN+rVV10's modes of that motion, by our code's assignment, whatever their phase or intensity, so neither it nor a highest mode need be where a member's band peaks. The other methods' modes are matched to those. Anharmonicity, which these values lack, lowers a stretch of H by about 4%, or more if it's hydrogen-bonded. Against 31 measured bands of groups on semiconductors, r²SCAN+rVV10's wavenumbers (with anharmonicity for stretches of H, and otherwise harmonic) are a median 0.6% off, or 12 cm⁻¹, with 12 too high. 30 are within 6%, and the worst is 7% off. Of 23 differences of 20 cm⁻¹ or more between like bands, 23 have the right sign, and their median error is 30%. That passed our marks, which were a median of 2.5%, nine in ten within 6%, four signs in five, and differences to 50%."], "members": [{"member": "B₂H₆(g) → BH₃* + BH₃(g)", "note": "Here it's the mean B–H stretch of BH₃ on Si.", "r²SCAN+rVV10": 2419.0, "rev-vdW-DF2": 2364.0, "PBEsol": 2384.0}, {"member": "GeH₄(g) → GeH₃* + H*", "note": "Here it's the mean Ge–H stretch of GeH₃ on Si.", "r²SCAN+rVV10": 2135.0, "rev-vdW-DF2": 2054.0, "PBEsol": 2075.0}, {"member": "Ge₂H₆(g) → GeH₃* + GeH₃*", "note": "Here it's the mean Ge–H stretch of GeH₃ on Si.", "r²SCAN+rVV10": 2128.0, "rev-vdW-DF2": 2049.0, "PBEsol": 2072.0}, {"member": "SiH₄(g) → SiH₃* + H*", "note": "Here it's the mean Si–H stretch of SiH₃ on Si.", "r²SCAN+rVV10": 2199.0, "rev-vdW-DF2": 2127.0, "PBEsol": 2131.0}, {"member": "Si₂H₆(g) → SiH₃* + SiH₃*", "note": "Here it's the mean Si–H stretch of SiH₃ on Si.", "r²SCAN+rVV10": 2204.0, "rev-vdW-DF2": 2133.0, "PBEsol": 2137.0}, {"member": "Si₂H₆(g) → Si₂H₅* + H*", "note": "Here it's the mean Si–H stretch of SiH₃ on Si.", "r²SCAN+rVV10": 2202.0, "rev-vdW-DF2": 2131.0, "PBEsol": 2126.0}, {"member": "SnH₄(g) → SnH₃* + H*", "note": "Here it's the mean Sn–H stretch of SnH₃ on Si.", "r²SCAN+rVV10": 1901.0, "rev-vdW-DF2": 1825.0, "PBEsol": 1859.0}], "agreement": {"margin": 10.0, "all methods": {"on_each_member's_sign": {"agree": 7, "disagree": 0}, "on_each_pair's_order": {"agree": 17, "disagree": 0, "too_close_to_tell": 4}}, "rev-vdW-DF2 against r²SCAN+rVV10": {"on_each_member's_sign": {"agree": 7, "disagree": 0}, "on_each_pair's_order": {"agree": 17, "disagree": 0, "too_close_to_tell": 4}, "mean_difference": -72.1, "mean_absolute_difference_as_percent_of_the_mean_size": 3.3, "mean_absolute_difference_in_changes_between_members_as_percent_of_their_mean_size": 5.6}, "PBEsol against r²SCAN+rVV10": {"on_each_member's_sign": {"agree": 7, "disagree": 0}, "on_each_pair's_order": {"agree": 17, "disagree": 0, "too_close_to_tell": 4}, "mean_difference": -57.7, "mean_absolute_difference_as_percent_of_the_mean_size": 2.7, "mean_absolute_difference_in_changes_between_members_as_percent_of_their_mean_size": 10.5}}}, {"quantity": "the harmonic wavenumber of the mean umbrella of MH₃, after the step, in cm⁻¹", "methods_and_checks": ["Plane-wave PAW DFT on slabs in VASP 6.6.1, with each method's force constants at its own minimum, for the atoms around the named group alone. In the quantity's name, M stands for an added group's central atom, A for one of the face's own atoms other than C, N, O or a chalcogen, and Hal for a halogen. A mean is over r²SCAN+rVV10's modes of that motion, by our code's assignment, whatever their phase or intensity, so neither it nor a highest mode need be where a member's band peaks. The other methods' modes are matched to those. Anharmonicity, which these values lack, lowers a stretch of H by about 4%, or more if it's hydrogen-bonded. Against 31 measured bands of groups on semiconductors, r²SCAN+rVV10's wavenumbers (with anharmonicity for stretches of H, and otherwise harmonic) are a median 0.6% off, or 12 cm⁻¹, with 12 too high. 30 are within 6%, and the worst is 7% off. Of 23 differences of 20 cm⁻¹ or more between like bands, 23 have the right sign, and their median error is 30%. That passed our marks, which were a median of 2.5%, nine in ten within 6%, four signs in five, and differences to 50%."], "members": [{"member": "B₂H₆(g) → BH₃* + BH₃(g)", "note": "Here it's the mean umbrella of BH₃ on Si.", "r²SCAN+rVV10": 957.0, "rev-vdW-DF2": 935.0, "PBEsol": 903.0}, {"member": "GeH₄(g) → GeH₃* + H*", "note": "Here it's the mean umbrella of GeH₃ on Si.", "r²SCAN+rVV10": 766.0, "rev-vdW-DF2": 741.0, "PBEsol": 731.0}, {"member": "Ge₂H₆(g) → GeH₃* + GeH₃*", "note": "Here it's the mean umbrella of GeH₃ on Si.", "r²SCAN+rVV10": 768.0, "rev-vdW-DF2": 744.0, "PBEsol": 731.0}, {"member": "SiH₄(g) → SiH₃* + H*", "note": "Here it's the mean umbrella of SiH₃ on Si.", "r²SCAN+rVV10": 857.0, "rev-vdW-DF2": 830.0, "PBEsol": 799.0}, {"member": "Si₂H₆(g) → SiH₃* + SiH₃*", "note": "Here it's the mean umbrella of SiH₃ on Si.", "r²SCAN+rVV10": 855.0, "rev-vdW-DF2": 827.0, "PBEsol": 801.0}, {"member": "Si₂H₆(g) → Si₂H₅* + H*", "note": "Here it's the mean umbrella of SiH₃ on Si.", "r²SCAN+rVV10": 864.0, "rev-vdW-DF2": 837.0, "PBEsol": 807.0}, {"member": "SnH₄(g) → SnH₃* + H*", "note": "Here it's the mean umbrella of SnH₃ on Si.", "r²SCAN+rVV10": 651.0, "rev-vdW-DF2": 623.0, "PBEsol": 618.0}], "agreement": {"margin": 10.0, "all methods": {"on_each_member's_sign": {"agree": 7, "disagree": 0}, "on_each_pair's_order": {"agree": 17, "disagree": 0, "too_close_to_tell": 4}}, "rev-vdW-DF2 against r²SCAN+rVV10": {"on_each_member's_sign": {"agree": 7, "disagree": 0}, "on_each_pair's_order": {"agree": 17, "disagree": 0, "too_close_to_tell": 4}, "mean_difference": -25.9, "mean_absolute_difference_as_percent_of_the_mean_size": 3.2, "mean_absolute_difference_in_changes_between_members_as_percent_of_their_mean_size": 2.3}, "PBEsol against r²SCAN+rVV10": {"on_each_member's_sign": {"agree": 7, "disagree": 0}, "on_each_pair's_order": {"agree": 17, "disagree": 0, "too_close_to_tell": 4}, "mean_difference": -46.9, "mean_absolute_difference_as_percent_of_the_mean_size": 5.7, "mean_absolute_difference_in_changes_between_members_as_percent_of_their_mean_size": 11.3}}}, {"quantity": "the harmonic wavenumber of the highest heavy-atom stretch of MH₃, after the step, in cm⁻¹", "methods_and_checks": ["Plane-wave PAW DFT on slabs in VASP 6.6.1, with each method's force constants at its own minimum, for the atoms around the named group alone. In the quantity's name, M stands for an added group's central atom, A for one of the face's own atoms other than C, N, O or a chalcogen, and Hal for a halogen. A mean is over r²SCAN+rVV10's modes of that motion, by our code's assignment, whatever their phase or intensity, so neither it nor a highest mode need be where a member's band peaks. The other methods' modes are matched to those. Anharmonicity, which these values lack, lowers a stretch of H by about 4%, or more if it's hydrogen-bonded. Against 31 measured bands of groups on semiconductors, r²SCAN+rVV10's wavenumbers (with anharmonicity for stretches of H, and otherwise harmonic) are a median 0.6% off, or 12 cm⁻¹, with 12 too high. 30 are within 6%, and the worst is 7% off. Of 23 differences of 20 cm⁻¹ or more between like bands, 23 have the right sign, and their median error is 30%. That passed our marks, which were a median of 2.5%, nine in ten within 6%, four signs in five, and differences to 50%."], "members": [{"member": "B₂H₆(g) → BH₃* + BH₃(g)", "note": "Here it's the highest heavy-atom stretch of BH₃ on Si.", "r²SCAN+rVV10": 542.0, "rev-vdW-DF2": 530.0, "PBEsol": 557.0}, {"member": "GeH₄(g) → GeH₃* + H*", "note": "Here it's the highest heavy-atom stretch of GeH₃ on Si.", "r²SCAN+rVV10": 438.0, "rev-vdW-DF2": 423.0, "PBEsol": 429.0}, {"member": "Ge₂H₆(g) → GeH₃* + GeH₃*", "note": "Here it's the highest heavy-atom stretch of GeH₃ on Si.", "r²SCAN+rVV10": 435.0, "rev-vdW-DF2": 421.0, "PBEsol": 428.0}, {"member": "SiH₄(g) → SiH₃* + H*", "note": "Here it's the highest heavy-atom stretch of SiH₃ on Si.", "r²SCAN+rVV10": 457.0, "rev-vdW-DF2": 443.0, "PBEsol": 447.0}, {"member": "Si₂H₆(g) → SiH₃* + SiH₃*", "note": "Here it's the highest heavy-atom stretch of SiH₃ on Si.", "r²SCAN+rVV10": 478.0, "rev-vdW-DF2": 463.0, "PBEsol": 467.0}], "agreement": {"margin": 10.0, "all methods": {"on_each_member's_sign": {"agree": 5, "disagree": 0}, "on_each_pair's_order": {"agree": 9, "disagree": 0, "too_close_to_tell": 1}}, "rev-vdW-DF2 against r²SCAN+rVV10": {"on_each_member's_sign": {"agree": 5, "disagree": 0}, "on_each_pair's_order": {"agree": 9, "disagree": 0, "too_close_to_tell": 1}, "mean_difference": -14.0, "mean_absolute_difference_as_percent_of_the_mean_size": 3.0, "mean_absolute_difference_in_changes_between_members_as_percent_of_their_mean_size": 2.8}, "PBEsol against r²SCAN+rVV10": {"on_each_member's_sign": {"agree": 5, "disagree": 0}, "on_each_pair's_order": {"agree": 9, "disagree": 0, "too_close_to_tell": 1}, "mean_difference": -4.4, "mean_absolute_difference_as_percent_of_the_mean_size": 2.2, "mean_absolute_difference_in_changes_between_members_as_percent_of_their_mean_size": 21.7}}}, {"quantity": "the harmonic wavenumber of the highest heavy-atom stretch of Hal on M, after the step, in cm⁻¹", "methods_and_checks": ["Plane-wave PAW DFT on slabs in VASP 6.6.1, with each method's force constants at its own minimum, for the atoms around the named group alone. In the quantity's name, M stands for an added group's central atom, A for one of the face's own atoms other than C, N, O or a chalcogen, and Hal for a halogen. A mean is over r²SCAN+rVV10's modes of that motion, by our code's assignment, whatever their phase or intensity, so neither it nor a highest mode need be where a member's band peaks. The other methods' modes are matched to those. Anharmonicity, which these values lack, lowers a stretch of H by about 4%, or more if it's hydrogen-bonded. Against 31 measured bands of groups on semiconductors, r²SCAN+rVV10's wavenumbers (with anharmonicity for stretches of H, and otherwise harmonic) are a median 0.6% off, or 12 cm⁻¹, with 12 too high. 30 are within 6%, and the worst is 7% off. Of 23 differences of 20 cm⁻¹ or more between like bands, 23 have the right sign, and their median error is 30%. That passed our marks, which were a median of 2.5%, nine in ten within 6%, four signs in five, and differences to 50%."], "members": [{"member": "SiH₂Cl₂(g) → SiHCl₂* + H*", "note": "Here it's the highest heavy-atom stretch of Cl on Si.", "r²SCAN+rVV10": 562.0, "rev-vdW-DF2": 537.0, "PBEsol": 554.0}, {"member": "SiH₂Cl₂(g) → SiH₂Cl* + Cl*", "note": "Here it's the highest heavy-atom stretch of Cl on Si.", "r²SCAN+rVV10": 530.0, "rev-vdW-DF2": 506.0, "PBEsol": 522.0}], "agreement": {"margin": 10.0, "all methods": {"on_each_member's_sign": {"agree": 2, "disagree": 0}, "on_each_pair's_order": {"agree": 1, "disagree": 0}}, "rev-vdW-DF2 against r²SCAN+rVV10": {"on_each_member's_sign": {"agree": 2, "disagree": 0}, "on_each_pair's_order": {"agree": 1, "disagree": 0}, "mean_difference": -24.5, "mean_absolute_difference_as_percent_of_the_mean_size": 4.5, "mean_absolute_difference_in_changes_between_members_as_percent_of_their_mean_size": 3.1}, "PBEsol against r²SCAN+rVV10": {"on_each_member's_sign": {"agree": 2, "disagree": 0}, "on_each_pair's_order": {"agree": 1, "disagree": 0}, "mean_difference": -8.0, "mean_absolute_difference_as_percent_of_the_mean_size": 1.5, "mean_absolute_difference_in_changes_between_members_as_percent_of_their_mean_size": 0.0}}}]}